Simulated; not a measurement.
{"formula": "BaSr3Cu8(BO3)8", "space_group": "P222", "property": "relaxed structure and formation energy", "method": {"name": "r²SCAN+U (U = 3 eV on Cu)", "program": "dft", "known_error": "On oxides, oxysalts and halides of mono- and divalent Cu in our tests, each left out of the fit of its elements' energies, it missed measured formation enthalpies by 0.02 eV per atom on average. Its competing phases and elements may have used any of our builds. Put on one zero, their energies agreed within 0.13 meV per atom in nine of ten, but about one magnetic run in fifty ended in another state."}, "notes": ["A learned potential took the relaxation's first steps, and DFT finished it. No distortion of lower symmetry was looked for, except any that an order of spins or orbitals brings, so the crystal may be unstable against one.", "The hull is built from a list of measured and predicted phases of these elements, in the same method. Most of those were relaxed by a learned potential and then loosely by DFT, which in a few left the potential's cell as it was.", "The energies of the metals with a U, and of O₂, F₂ and Cl₂, each have a shift that is fitted to measured formation enthalpies.", "A label such as Sr1 counts that element's sites, in the structure's order.", "Our list of phases has no other structure of this formula, so none was compared.", "The relaxed crystal is itself among the listed phases, one from the Materials Project.", "In our tests on ten oxides and oxychlorides of divalent Cu, the gap in r²SCAN with a U missed measured ones by 0.4 eV on average, and was from 1.0 too narrow to 0.4 too wide.", "r²SCAN+U can choose the wrong magnetic order, or give one to a crystal that really has none."], "caution": "Some of these results are doubtful; see the notes after them.", "values": {"formation_energy_eV_per_atom": -2.182, "energy_above_hull_meV_per_atom": 24, "band_gap_eV": 2.04, "density_g_per_cm3": 4.13, "volume_Å3_per_atom": 12.6, "magnetic_order": "antiferromagnetic", "kind_of_order_is_decided_in_this_method": true, "net_moment_μB_per_formula_unit": 0.0, "dimensions_of_bonding": 3, "is_polar": false, "nearest_neighbours_Å": {"B–O": 1.37, "Cu–O": 1.93, "Sr–O": 2.59, "Ba–O": 2.71}, "neighbours": {"Ba": "8 O (4 at 2.71 and 4 at 2.76 Å) [distorted BaO₈ cube]", "Sr1 and Sr3": "8 O at 2.59 to 2.67 Å [distorted SrO₈ cube]", "Sr2": "8 O (4 at 2.61 and 4 at 2.69 Å) [distorted SrO₈ cube]", "Cu1": "4 O at 1.93 to 1.96 Å [CuO₄ square, angles 72 to 103°]", "Cu2": "5 O (4 at 1.93 to 1.96 and 1 at 2.67 Å) [CuO₄ square, angles 72 to 102°]", "B1 and B2": "3 O at 1.37 to 1.38 Å", "O1": "1 B at 1.37 Å and 2 Cu at 1.93 and 1.95 Å", "O2 and O4": "1 B at 1.38 Å, 1 Cu at 1.96 Å (B–O–Cu 86°) and 2 Sr at 2.60 to 2.69 Å", "O3 and O5": "1 B at 1.38 Å, 1 Cu at 1.94 Å (B–O–Cu 87°), 1 Sr at 2.59 to 2.65 Å and 1 Ba at 2.71 to 2.76 Å", "O6": "1 B at 1.37 Å and 3 Cu (1 at 1.93, 1 at 1.95 and 1 at 2.67 Å)"}, "shortest_distances_of_other_pairs_Å": {"Cu–B": 2.33, "Cu–Cu": 2.9, "Ba–Sr": 3.42, "Sr–Sr": 3.42, "Sr–Cu": 3.86, "Ba–Cu": 3.92}, "lowest_mixture_of_other_formulas": [{"formula": "SrB2O4", "space_group": "P2_1/c", "share_of_atoms": 0.477, "formation_energy_eV_per_atom": -3.008, "structure_is_by_analogy": true}, {"formula": "CuO", "space_group": "C2/c", "share_of_atoms": 0.364, "formation_energy_eV_per_atom": -0.813, "structure_is_from": "the Materials Project"}, {"formula": "BaB2O4", "space_group": "P2_1/c", "share_of_atoms": 0.159, "formation_energy_eV_per_atom": -2.987, "structure_is_from": "our own calculations"}], "energy_above_that_mixture_meV_per_atom": 24}, "structure": {"cell": {"a": 6.836, "b": 8.991, "c": 9.018}, "sites": [["Ba", "1a", 0, 0, 0], ["Sr", "1b", 0.5, 0, 0], ["Sr", "1g", 0, 0.5, 0.5], ["Sr", "1h", 0.5, 0.5, 0.5], ["Cu", "4u", 0.2143, 0.3872, 0.885], ["Cu", "4u", 0.2985, 0.1152, 0.3865], ["B", "4u", 0.2434, 0.296, 0.2063], ["B", "4u", 0.2695, 0.2074, 0.7038], ["O", "4u", 0.1971, 0.399, 0.1002], ["O", "4u", 0.2429, 0.3557, 0.6706], ["O", "4u", 0.2566, 0.176, 0.853], ["O", "4u", 0.2599, 0.3294, 0.3551], ["O", "4u", 0.2696, 0.1474, 0.1746], ["O", "4u", 0.3111, 0.1012, 0.5999]], "relaxed_in": "r²SCAN+U (U = 3 eV on Cu)", "before_relaxation": {"source": "a calculated one from the Materials Project", "space_group": "P222", "cell": {"a": 7.06, "b": 9.09, "c": 9.104}, "sites": [["Ba", "1a", 0, 0, 0], ["Sr", "1b", 0.5, 0, 0], ["Sr", "1g", 0, 0.5, 0.5], ["Sr", "1h", 0.5, 0.5, 0.5], ["Cu", "4u", 0.224, 0.3865, 0.8847], ["Cu", "4u", 0.2804, 0.1172, 0.3843], ["B", "4u", 0.2456, 0.2977, 0.2047], ["B", "4u", 0.2613, 0.2047, 0.7014], ["O", "4u", 0.2105, 0.4011, 0.0988], ["O", "4u", 0.2427, 0.3536, 0.6692], ["O", "4u", 0.2533, 0.174, 0.8507], ["O", "4u", 0.2569, 0.3313, 0.3536], ["O", "4u", 0.2659, 0.1491, 0.1722], ["O", "4u", 0.2873, 0.0975, 0.5964]]}}, "notes_on_the_results": {"notes": ["Through its 8 O, Ba shares faces with 2 Sr, and corners with 8 Cu and 8 B. Through its 8 O, Sr1 shares faces with 2 Ba, and corners with 8 Cu and 8 B. Through their 8 O, Sr2 and Sr3 each share faces with 2 Sr, and corners with 8 Cu and 8 B. Through its 4 O, Cu1 shares edges with 1 Cu and 1 B, and corners with 1 Ba, 3 Sr and 2 B. Through its 5 O, Cu2 shares edges with 3 Cu and 1 B, and corners with 1 Ba, 3 Sr and 3 B. Through its 3 O, B1 shares an edge with 1 Cu, and corners with 1 Ba, 3 Sr and 2 Cu. Through its 3 O, B2 shares an edge with 1 Cu, and corners with 1 Ba, 3 Sr and 3 Cu.", "The formation energy is relative to bcc Ba, fcc Sr (ferromagnetic in r²SCAN, unlike the real metal; the moments lower that metal by about 8 meV per Sr atom), Cu's fitted energy, α-rhombohedral B and O₂'s fitted energy.", "The SrB₂O₄ in the mixture lies 7 meV per atom below a measured form, which is in space group Pbcn (COD 2004652).", "The BaB₂O₄ in the mixture lies 8 meV per atom below a measured form, which is in space group R3c (COD 2015570).", "Occupations of the d shells' natural orbitals, out of 1 for each spin, with U = 3 eV on Cu: Cu1, majority 1.00 × 3, 0.99, 0.98 and minority 1.00 × 3, 0.98, 0.37; Cu2, majority 1.00 × 3, 0.99, 0.98 and minority 1.00 × 3, 0.98, 0.36.", "The electrons with a U may settle in several states, and this is the lowest that a search found in this cell.", "Whether the band gap is direct is left open, since the calculated cell is nearly 2 copies of a smaller one, whose bands it folds together."]}, "run_times": {"relaxation_and_ground_state": ["The learned potential PET-MAD, first guess at the structure, which DFT may not use (44 atoms): 22 s on 4 vCPUs (AMD EPYC).", "r²SCAN+U single point, 54 runs (spin-polarised): from 14 s (44 atoms, 16 k-points, light settings) to 87 s (44 atoms, 80 k-points) on 16 vCPUs (AMD EPYC), summing to 26 min.", "r²SCAN+U single point (44 atoms, 3×3×3 k-mesh, light settings): 21 s on 4 vCPUs (AMD EPYC).", "r²SCAN+U search for the lowest filling of the orbitals, 2 runs (44 atoms, 8 k-points, spin-polarised, light settings): 73 s to 2.6 min each on 4 vCPUs (AMD EPYC).", "r²SCAN+U relaxation, 2 runs (spin-polarised): 45 s (88 atoms, 8 k-points, 4 steps) and 50 s (44 atoms, 16 k-points, 7 steps) on 16 vCPUs (AMD EPYC).", "r²SCAN+U single point with band energies, 2 runs (44 atoms, 80 k-points, spin-polarised): 1.8 min (bands at 28 k-points) and 2.3 min (bands at 54 k-points) on 16 vCPUs (AMD EPYC).", "Together these used 8.9 vCPU-hours."]}}